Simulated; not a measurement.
{"formula": "C13H11Cl2N", "space_group": "P-1", "property": "band gap", "method": {"name": "HSE06, without phonons or spin–orbit coupling, but for the values that name the coupling", "program": "dft", "known_error": ""}, "notes": ["Coordinates of k are in the reciprocal axes of the conventional cell."], "structure": {"cell": {"a": 8.191, "b": 8.727, "c": 9.064, "alpha": 108.55, "beta": 96.29, "gamma": 114.95}, "sites": [["C", "2i", 0.0161, 0.1656, 0.3763], ["C", "2i", 0.0204, 0.9753, 0.7743], ["C", "2i", 0.0695, 0.7225, 0.3825], ["C", "2i", 0.0928, 0.4441, 0.6711], ["C", "2i", 0.1134, 0.8711, 0.5299], ["C", "2i", 0.1457, 0.601, 0.8305], ["C", "2i", 0.1775, 0.1445, 0.8264], ["C", "2i", 0.2127, 0.4614, 0.5675], ["C", "2i", 0.2723, 0.0479, 0.588], ["C", "2i", 0.305, 0.1836, 0.7341], ["C", "2i", 0.3574, 0.7263, 0.8971], ["C", "2i", 0.3992, 0.633, 0.6186], ["C", "2i", 0.4359, 0.7946, 0.7723], ["H", "2i", 0.0788, 0.0539, 0.1556], ["H", "2i", 0.0772, 0.6811, 0.8144], ["H", "2i", 0.0895, 0.5456, 0.9167], ["H", "2i", 0.3692, 0.0763, 0.5158], ["H", "2i", 0.3714, 0.8734, 0.7452], ["H", "2i", 0.3897, 0.8425, 1.0096], ["H", "2i", 0.4127, 0.6715, 0.5151], ["H", "2i", 0.4267, 0.3196, 0.7786], ["H", "2i", 0.4227, 0.6495, 0.9274], ["H", "2i", 0.4128, 0.111, 0.1794], ["H", "2i", 0.5082, 0.5935, 0.636], ["N", "2i", 0.1739, 0.3297, 0.4253], ["Cl", "2i", 0.2187, 0.3172, 0.0107], ["Cl", "2i", 0.2261, 0.7543, 0.2661]], "relaxed_in": "r²SCAN+rVV10", "starting_structure": "a measured one from the Crystallography Open Database"}, "values": {"band_gap_eV": 3.83, "gap_type": "indirect", "valence_top_at": "Γ", "conduction_bottom_at": "zone-boundary point k = (0.5, 0, −0.5)", "least_direct_gap_eV": 3.86, "least_direct_gap_at": "zone-boundary point k = (0.5, 0, 0)", "band_gap_with_spin_orbit_eV": 3.83}, "ground_state": {"method": "r²SCAN+rVV10", "program": "dft", "energy_above_hull_meV_per_atom": 199, "band_gap_eV": 3.13, "magnetic_order": "none"}, "notes_on_the_results": {"notes": ["Spin–orbit coupling doesn't change the gap in r²SCAN on this structure, and so is taken not to change HSE06's."]}, "run_times": {"this_property": ["HSE06 single point with band energies (54 atoms, 12 k-points, bands at 4 k-points): 28 s on 16 vCPUs (AMD EPYC).", "r²SCAN single point, 2 runs (54 atoms): 8 s (3×3×3 k-mesh) and 19 s (80 k-points) on 16 vCPUs (AMD EPYC).", "r²SCAN single point with band energies, 2 runs (54 atoms, 3×3×3 k-mesh): 15 s (bands at 52 k-points) and 20 s (bands at 107 k-points) on 16 vCPUs (AMD EPYC).", "r²SCAN+SOC single point with band energies (54 atoms, 3×3×3 k-mesh, with a search for the band edges over many further k-points): 22 s on 16 vCPUs (AMD EPYC).", "Together these used 30 vCPU-minutes.", "Of these, the runs added for a study of the band edges with spin–orbit coupling (methods run: r²SCAN, r²SCAN+SOC) used 22 vCPU-minutes.", "A calculation may also rest on runs that weren't added for it."]}}